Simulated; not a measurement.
{"formula": "PtN2", "space_group": "Pa-3", "property": "point defect", "of": {"defect": "Pt vacancy"}, "method": {"name": "r²SCAN supercell at one k-point, searched from several starting structures in PBEsol, corrected for its size, and set against HSE06's band edges", "program": "VASP 6.6.1, with our DFT code for the band edges and the permittivity, and pydefect 0.10.1 for the correction", "known_error": "This sort of defect wasn't checked systematically, but donors' levels deeper than 0.1 eV were 0.4 eV from measured ones on average, and anion vacancies' 0.6 eV; formation energies were 0.5 eV off for Schottky and Frenkel pairs, nearly all in halides, and a like calculation of neutral oxygen vacancies was 0.8 eV off."}, "notes": ["Two or more of the vacancy's holes can bond the anions around it in many ways, and the search began from few of those. In our tests on cations' vacancies a wider one lowered some states by over 1 eV, and changed the stable charges of 25 of 38, mostly by adding a positive one low in the gap. So at the charges that hold that many holes the energy may be too high, and a stable charge or a level may be missing or wrong.", "The remaining notes are on the crystal's structure and ground state.", "The gap in r²SCAN is typically 20 to 30% too narrow, by our tests."], "caution": "Some of these results are doubtful; see the notes after them.", "values": {"host_band_gap_eV": 2.45, "stable_charges": [2, 1, 0, -1, -2, -3, -4], "further_charges_may_be_stable": true, "transition_levels": [{"charges": "+2/+1", "above_valence_band_eV": 0.52, "below_conduction_band_eV": 1.93}, {"charges": "+1/0", "above_valence_band_eV": 0.81, "below_conduction_band_eV": 1.64}, {"charges": "0/-1", "above_valence_band_eV": 1.06, "below_conduction_band_eV": 1.39}, {"charges": "-1/-2", "above_valence_band_eV": 1.43, "below_conduction_band_eV": 1.01}, {"charges": "-2/-3", "above_valence_band_eV": 1.72, "below_conduction_band_eV": 0.73}, {"charges": "-3/-4", "above_valence_band_eV": 1.97, "below_conduction_band_eV": 0.48}], "formation_energy_with_fermi_level_at_valence_band_top_eV": {"+2": 2.83, "+1": 3.35, "0": 4.16, "-1": 5.22, "-2": 6.65, "-3": 8.37, "-4": 10.34}, "formation_energy_with_fermi_level_in_mid_gap_eV": 3.99, "growth_for_these_energies": {"chemical_potentials_from_elements_at_0_K_eV": {"Pt": 0.0}, "in_equilibrium_with": ["the phases into which the crystal would decompose, in its place", "elemental Pt"]}, "unpaired_electrons": {"+2": 0, "+1": 1, "0": null, "-1": 3, "-2": 2, "-3": 1, "-4": 0}, "capture_of_a_carrier": {"charge_before": 0, "captures": "electron", "zero_phonon_line_eV": 1.39, "relaxation_energy_eV": 0.22, "mean_phonon_energy_meV": 86, "huang_rhys_factor": 2.5, "classical_barrier_to_nonradiative_capture_eV": 1.57, "emission_peak_if_radiative_eV": 1.17, "emission_width_at_300_K_eV": 0.34}}, "structure": {"cell": {"a": 4.82}, "sites": [["Pt", "4a", 0, 0, 0], ["N", "8c", 0.4151, 0.4151, 0.4151]], "relaxed_in": "r²SCAN", "starting_structure": "a calculated one from the Open Quantum Materials Database"}, "ground_state": {"method": "r²SCAN", "program": "our DFT code", "energy_above_hull_meV_per_atom": 359, "magnetic_order": "none"}, "notes_on_the_results": {"notes": ["Charges from +2 to −4 were calculated, in a supercell of 96 atoms whose images lie 9.6 Å apart. There, at one mean-value k-point, away from Γ, VASP relaxed 21 defect structures with PBEsol, and then, with r²SCAN, the best at each charge that the defect held. A relaxation stops, often at its first step in the second functional, once it is predicted to gain under 4 meV more in the first or 8 meV in the second, and that gain is counted. One that runs out of steps may have up to 50 meV left. The size correction (after Kumagai and Oba) uses a static permittivity of 19.2.", "Aligned by the mean electrostatic potential, HSE06's valence-band top lies 0.46 eV below r²SCAN's, and its conduction-band bottom 0.37 eV above r²SCAN's, whose gap is 1.62 eV with the supercell's settings. These values leave out spin–orbit coupling, which narrows the ground state's gap by 0.02 eV. Unless it is said below, a deep level stays put while those edges move, so its depth changes by that edge's shift.", "At a charge of 0, with two unpaired electrons and 46% of the atoms' spin on four N, its 6 nearest N (at first 2.08 Å away) move about 0.1 Å outwards. At a charge of −1, with three unpaired electrons and 48% of the atoms' spin on six N, its 6 nearest N (at first 2.08 Å away) move about 0.05 Å outwards. At a charge of +1, with one unpaired electron and 44% of the atoms' spin on two N, its 6 nearest N (at first 2.08 Å away) move about 0.1 Å outwards. At a charge of +2, its 6 nearest N (at first 2.08 Å away) move about 0.15 Å outwards. At a charge of −2, with two unpaired electrons and 43% of the atoms' spin on four N, its 6 nearest N (at first 2.08 Å away) move about 0.05 Å outwards.", "By these energies the crystal can't form from N₂ at 1000 K and 1 bar (−1.03 eV for N), so, of the growths that its competing phases allow, the one that needs the least of that gas is taken, whether or not it is the best. These energies put the crystal 349 meV per atom above its competing phases of other formulas, so it is taken as level with them, which narrows the chemical potentials' range or fixes them.", "At a charge of 0 the defect can capture an electron from the conduction-band bottom, which frees 1.39 eV. The atoms then move, by 0.8 amu^½ Å in mass-weighted distance, and give 0.22 eV to phonons, so the emission peaks at 1.17 eV. By the forces that set off that motion, the phonons' mean energy is 86 meV, and so the Huang–Rhys factor is 2.5. That makes the band 0.32 eV wide at half its height in the cold, and 0.34 eV at 300 K. The two states' parabolas cross 1.6 eV up, which is the classical barrier to capture without light. Any error in HSE06's gap passes into these energies. Stiff modes rule the phonons' mean energy, so the Huang–Rhys factor is a lower bound. In our tests in GaN, this method's emission peaks were 0.15 to 0.9 eV too low.", "The spin isn't settled, since with no unpaired electrons the charge of 0 lies only about 0.12 eV higher than with two.", "No growth is in equilibrium with so unstable a crystal. Its own atoms' chemical potentials are on average 0.35 eV higher than those that are used, and one element's may be many times that, which would shift the formation energies, but not the levels.", "The size correction reaches 2.7 eV, so the energy at a charge of −3 and −4 is less sure. Its structure at a charge of −3 and −4 isn't described here, and may differ by bonds that are broken or made. Each charge's spin was chosen at a k-point that splits degenerate levels, and in PBEsol unless another came close there, so a higher one may be the true one. In such a compound of Pt, HSE06's gap may be too wide as well as too narrow, and the levels' depths err with it. The edges' error also passes into the formation energies of charged states, and of those with a shallow or localised carrier.", "The remaining notes are on the crystal's structure and ground state.", "Learned potentials relaxed some other structures of this formula and put them higher, and DFT didn't calculate them, so one may still be lower."]}, "run_times": {"this_property": ["Our DFT code, r²SCAN single point (12 atoms, 5×5×5 k-mesh): 3 s on 4 vCPUs (AMD EPYC 9R45).", "Our DFT code, HSE06 single point with band energies (12 atoms, 5×5×5 k-mesh, bands at 2 k-points): 32 s on 16 vCPUs (AMD EPYC).", "Our DFT code, r²SCAN single point with band energies (12 atoms, 250 k-points, bands at 4 k-points): 4 s on 4 vCPUs (AMD EPYC 9R45).", "Our DFT code, r²SCAN DFPT Γ-point phonons, permittivity and Born charges with their ground state (12 atoms, 128 k-points, 432-point k-mesh for the density and further k-points of its own for the field's response): 42 s on 4 vCPUs (AMD EPYC 9R45).", "pydefect, finite-size charge corrections, 26 runs: 2 to 4 s each on 4 vCPUs, summing to 66 s.", "Its runs, timed or not, include those on the perfect crystal, and any on an element, but not those behind its hull of competing phases."]}}